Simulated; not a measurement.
{"formula": "Y3Sb2S", "space_group": "Immm", "property": "Bader charges", "method": {"name": "r²SCAN+rVV10, with Bader's analysis of the density", "program": "our DFT code", "known_error": "In our tests on over 100 crystals, our DFT code's and VASP's mean charges of an element differed by 0.01 e in the median, and by about 0.3 e at most, in perchlorates, where our DFT code's match a calculation with all the electrons."}, "notes": ["A Bader charge is not an oxidation state: in a salt it's usually smaller, and in an alloy it also counts how the atoms share the space.", "Our own script averages the atoms' charges, and gives any maximum of the density on a bond between two like atoms of a non-metal or metalloid to those atoms.", "Electrons between the atoms, as in an electride, count as an atom's unless the density has a maximum there.", "The values leave out spin–orbit coupling."], "values": {"mean_charges_e": {"Y": 1.74, "Sb": -1.81, "S": -1.6}, "mean_basin_volumes_Å3": {"Y": 16.4, "Sb": 40.2, "S": 30.4}}, "structure": {"cell": {"a": 4.205, "b": 6.013, "c": 12.668}, "sites": [["Y", "2a", 0, 0, 0], ["Y", "4i", 0, 0, 0.3457], ["Sb", "4j", 0.5, 0, 0.1708], ["S", "2d", 0.5, 0, 0.5]], "relaxed_in": "r²SCAN+rVV10", "starting_structure": "a calculated one from the Alexandria database"}, "ground_state": {"method": "r²SCAN+rVV10", "program": "our DFT code", "energy_above_hull_meV_per_atom": 41, "magnetic_order": "none"}, "run_times": {"this_property": ["Our DFT code, r²SCAN+rVV10 single point with Bader charges (6 atoms, 540 k-points): 34 s on 4 vCPUs (Intel Xeon)."]}}